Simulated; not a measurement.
{"formula": "CaCuO2", "space_group": "P4/mmm", "property": "dielectric response", "method": {"name": "PBEsol+U (U = 7 eV on Cu) perturbation theory, at 0 K, in its magnetic order", "program": "dft", "known_error": "In our tests of PBEsol on magnetic insulators, nearly all with a U, the electronic permittivity was typically 17% above the measured one (17 crystals, whose mean errors ran from 5 to 40%), and the static one typically 15% off, mostly too high, and at worst by about 43% (19, many measured at room temperature)."}, "notes": ["The indices and the reflectance, at normal incidence, hold well below the gap and above the vibrations, and the polarisability is by Clausius and Mossotti's relation. A single permittivity is a mean over directions, and the single index and the reflectance follow from the mean electronic permittivity. The principal indices are listed lowest first, and the birefringence is their spread.", "Tensors have x along a and y in the plane of a and b, and a Born tensor is that of the atom at its site's listed position, with a row for each direction of the field.", "The listed frequencies are harmonic, at Γ and transverse, with each degenerate set given once. Stability away from Γ wasn't calculated.", "The remaining notes are on the crystal's structure and ground state.", "r²SCAN can choose the wrong magnetic order, or give one to a crystal that really has none."], "caution": "Some of these results are doubtful; see the notes after them.", "values": {"static_permittivity": 18.1, "electronic_permittivity": 8.63, "ionic_permittivity": 9.44, "refractive_index": 2.94, "principal_refractive_indices": [2.042, 3.295, 3.295], "birefringence": 1.253, "reflectance_below_the_gap": 0.242, "electronic_polarisability_Å3_per_formula_unit": 7.94, "static_permittivity_tensor": [[19.2, 0, 0], [0, 19.2, 0], [0, 0, 15.7]], "electronic_permittivity_tensor": [[10.9, 0, 0], [0, 10.9, 0], [0, 0, 4.17]], "born_charges_e": [{"site": "Ca", "mean": 2.44, "tensor": [[2.29, 0, 0], [0, 2.29, 0], [0, 0, 2.73]]}, {"site": "Cu", "mean": 1.92, "tensor": [[2.69, 0, 0], [0, 2.69, 0], [0, 0, 0.38]]}, {"site": "O", "mean": -2.18, "tensor": [[-3.33, 0, 0], [0, -1.66, 0], [0, 0, -1.55]]}], "infrared_active_frequencies_cm-1": [158, 216, 224, 299, 601], "permittivity_that_each_adds": [0.83, 2.15, 3.02, 2.05, 1.39], "other_optical_frequencies_cm-1": [93], "highest_polar_longitudinal_frequency_cm-1": 662}, "measured": ["The measured highest infrared-active phonon that isn't an LO mode is 573 cm⁻¹, at 300 K, by infrared reflectivity, on a film (Dore et al., arXiv:cond-mat/9702235, 1997).", "A measured frequency includes anharmonicity, which a harmonic one leaves out, and a mode that the measurement doesn't see can lie higher.", "Measured on CaCuO2 (infinite-layer, P4/mmm): highest zone-centre phonon 573 cm⁻¹ (film, 300 K, infrared reflectivity)."], "structure": {"cell": {"a": 3.837, "c": 3.162}, "sites": [["Ca", "1a", 0, 0, 0], ["Cu", "1d", 0.5, 0.5, 0.5], ["O", "2e", 0, 0.5, 0.5]], "relaxed_in": "r²SCAN", "starting_structure": "a guess, made by putting other elements into another crystal's structure, and relaxing or resizing it with learned potentials"}, "ground_state": {"method": "r²SCAN", "program": "dft", "energy_above_hull_meV_per_atom": 8, "magnetic_order": "antiferromagnetic"}, "notes_on_the_results": {"notes": ["In r²SCAN the gap is under 0.3 eV, so the crystal was relaxed again in PBEsol+U, with a U of 7 eV on Cu. These results are for that crystal, and the structure that is given is the one from which it began. The new cell is 0.5% smaller, and its gap on the k-mesh is 0.39 eV.", "The k-mesh may be coarse for the vibrations. It wasn't refined further, since a small error in their forces would change the static permittivity by under 4%.", "The least direct gap is only 0.92 eV in PBEsol+U, whose gaps are usually too narrow, so the electronic permittivity and the figures that grow with it may be too large. In our tests r²SCAN's ε∞ was 7% above measurement in GaAs, but 29% in Cu₂O, whose band edge has d states.", "Of the 9.44 that the ions add to the mean permittivity, 3.02 comes from the vibration at 224 cm⁻¹ (kinetic energy 76% O and 14% Ca), 2.15 from that at 216 cm⁻¹ (70% Ca and 23% Cu) and 2.05 from that at 299 cm⁻¹ (84% O and 16% Cu). The lowest vibration that adds 0.1 or more is at 158 cm⁻¹ (56% Ca and 43% Cu), and adds 0.83. The polar vibrations' mean frequency, weighted by what each adds and taken over inverse squares, is 238 cm⁻¹.", "The lowest optical vibration's kinetic energy is 100% O, and the highest one's 86% O and 14% Cu.", "With so narrow a gap the electronic permittivity can be far off.", "The structure's symmetry forbids piezoelectricity.", "A separate calculation in HSE06, on the structure that is given, gave a mean electronic permittivity of 4.93. HSE06 was usually the nearer to measurement in our tests on magnets, so this record's electronic permittivity and indices may be too high by more than its known error says. But with so narrow a gap HSE06's can be far off too.", "The remaining notes are on the crystal's structure and ground state.", "The crystal's relaxation began in space group Cmme with 8 atoms in the primitive cell, and ended within 0.03 Å of the higher symmetry of space group P4/mmm.", "Learned potentials relaxed some other structures of this formula and put them higher, and DFT didn't calculate them, so one may still be lower.", "Without a U, the gap in r²SCAN of a compound with moments on an open d shell can be several times too narrow."]}, "run_times": {"this_property": ["PBEsol+U single point, 7 runs (spin-polarised): from 6 s (16 atoms, 36 k-points, light settings) to 25 s (16 atoms, 256 k-points) on 4 vCPUs (Intel Xeon), summing to 89 s.", "PBEsol+U search for the lowest filling of the orbitals, 2 runs (16 atoms, 3×3×3 k-mesh, spin-polarised, light settings): 8 to 11 s each on 4 vCPUs (Intel Xeon).", "PBEsol+U relaxation (16 atoms, 96 k-points, spin-polarised, 5 steps): 26 s on 4 vCPUs (Intel Xeon).", "PBEsol+U single point with band energies, 3 runs (8 atoms, 384 k-points, spin-polarised): from 6 s (bands at 40 k-points) to 23 s (bands at 147 k-points) on 4 vCPUs (Intel Xeon), summing to 39 s.", "PBEsol+U DFPT Γ-point phonons, permittivity and Born charges with their ground state (8 atoms, 256 k-points, further k-points of its own for the field's response, spin-polarised): 50 s on 16 vCPUs (Intel Xeon).", "Together these used 25 vCPU-minutes."]}}